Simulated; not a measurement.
{"formula": "C10H9FN2O4", "space_group": "P-1", "property": "relaxed structure and formation energy", "method": {"name": "r²SCAN+rVV10", "program": "dft", "known_error": "On molecular and organic crystals with hydrogen in our tests, none with a Hubbard U, it put 14 formation energies 0.1 eV per atom below their measured enthalpies, and made volumes 5% too small, on average. Its competing phases and elements may have used any of our builds. Put on one zero, their energies agreed within 0.13 meV per atom in nine of ten, but about one magnetic run in fifty ended in another state."}, "notes": ["The hull is built from a list of measured and predicted phases of these elements, in the same method. Most of those were relaxed by a learned potential and then loosely by DFT, which in a few left the potential's cell as it was.", "The formation energy leaves out zero-point energy, which matters with so much hydrogen.", "The cohesive energy is relative to free atoms, and not to free molecules.", "An organic compound can lie far above the hull and still keep, since its bonds change only over high barriers.", "The groups are judged by their atoms' distances, and leave out bonds to metals.", "A label such as C1 counts that element's sites, in the structure's order.", "The formation energy is relative to graphite, H₂ molecules, O₂ molecules, N₂ molecules and F₂ molecules.", "Our list of phases has no other structure of this formula, so none was compared.", "In a crystal of molecules, the gap in r²SCAN+rVV10 was typically 35 to 45% narrower than by G₀W₀ in our tests."], "values": {"formation_energy_eV_per_atom": -0.274, "energy_above_hull_meV_per_atom": 400, "cohesive_energy_eV_per_atom": 4.89, "band_gap_eV": 2.35, "gap_is_direct": true, "least_direct_gap_eV": 2.35, "density_g_per_cm3": 1.75, "volume_Å3_per_atom": 8.76, "magnetic_order": "none", "covalent_groups_of_non_metals_per_formula_unit": {"C10H9FN2O4": 1}, "dimensions_of_bonding": 0, "is_polar": false, "nearest_neighbours_Å": {"C–H": 1.08, "C–O": 1.22, "O–N": 1.23, "C–F": 1.34, "C–C": 1.38, "C–N": 1.38}, "neighbours": {"C1 and C6": "1 N at 1.40 to 1.44 Å and 2 C at 1.39 to 1.41 Å", "C2": "1 F at 1.34 Å and 2 C at 1.38 and 1.40 Å", "C3": "2 H at 1.09 Å (108° apart), 1 N at 1.48 Å and 1 C at 1.51 Å (N–C–C 113°)", "C4 and C10": "2 H at 1.09 to 1.10 Å (108 to 109° apart), 1 O at 1.41 to 1.42 Å and 1 C at 1.51 Å (O–C–C 110 to 115°)", "C5, C7 and C9": "1 H at 1.08 Å and 2 C at 1.38 to 1.41 Å (C–C–C 120 to 121°)", "C8": "1 O at 1.22 Å, 1 N at 1.38 Å and 1 C at 1.51 Å", "H1, H2, H3, H4, H5, H6, H7, H8 and H9": "1 C at 1.08 to 1.10 Å", "O1 and O4": "1 N at 1.23 Å", "O2": "2 C at 1.41 and 1.42 Å (108° apart)", "O3": "1 C at 1.22 Å", "N1": "3 C (1 at 1.38, 1 at 1.40 and 1 at 1.48 Å)", "N2": "2 O at 1.23 Å (123° apart) and 1 C at 1.44 Å", "F": "1 C at 1.34 Å"}, "lowest_mixture_of_other_formulas": [{"formula": "NH4HCO3", "space_group": "Pccn", "share_of_atoms": 0.481, "formation_energy_eV_per_atom": -0.965, "structure_is_from": "the Materials Project"}, {"formula": "C", "share_of_atoms": 0.327}, {"formula": "NH4HF2", "space_group": "Pmna", "share_of_atoms": 0.154, "formation_energy_eV_per_atom": -1.183, "structure_is_from": "the Materials Project"}, {"formula": "C3H3O3N3", "space_group": "C2/c", "share_of_atoms": 0.038, "formation_energy_eV_per_atom": -0.711, "structure_is_from": "the Materials Project"}], "energy_above_that_mixture_meV_per_atom": 400}, "structure": {"cell": {"a": 6.577, "b": 7.153, "c": 10.717, "alpha": 72.59, "beta": 75.41, "gamma": 74.69}, "sites": [["C", "2i", 0.0033, 0.2428, 0.4372], ["C", "2i", 0.0028, 0.2735, 0.6554], ["C", "2i", 0.033, 0.7662, 0.7834], ["C", "2i", 0.093, 0.2196, 0.0797], ["C", "2i", 0.1144, 0.2329, 0.5361], ["C", "2i", 0.2213, 0.6799, 0.316], ["C", "2i", 0.2229, 0.7167, 0.5325], ["C", "2i", 0.3272, 0.1647, 0.273], ["C", "2i", 0.3306, 0.6812, 0.4112], ["C", "2i", 0.4179, 0.1011, 0.1444], ["H", "2i", 0.0106, 0.8046, 0.9765], ["H", "2i", 0.1317, 0.8794, 0.7429], ["H", "2i", 0.1405, 0.6195, 0.7917], ["H", "2i", 0.1522, 0.3567, 0.0252], ["H", "2i", 0.287, 0.1932, 0.521], ["H", "2i", 0.3166, 0.716, 0.6021], ["H", "2i", 0.4559, 0.0318, 0.8354], ["H", "2i", 0.4932, 0.2219, 0.0739], ["H", "2i", 0.5041, 0.6507, 0.3879], ["O", "2i", 0.2498, 0.5953, 0.1208], ["O", "2i", 0.2696, 0.0545, 0.0898], ["O", "2i", 0.4537, 0.1735, 0.3365], ["O", "2i", 0.462, 0.3767, 0.8294], ["N", "2i", 0.1065, 0.2101, 0.312], ["N", "2i", 0.3434, 0.6306, 0.1943], ["F", "2i", 0.119, 0.2614, 0.7445]], "relaxed_in": "r²SCAN+rVV10", "before_relaxation": {"source": "a measured one from the Crystallography Open Database", "space_group": "P-1", "cell": {"a": 6.641, "b": 7.379, "c": 10.855, "alpha": 73.3, "beta": 75.39, "gamma": 74.3}, "sites": [["C", "2i", 0.0032, 0.243, 0.4386], ["C", "2i", 0.0033, 0.2763, 0.6532], ["C", "2i", 0.0325, 0.7707, 0.7798], ["C", "2i", 0.0932, 0.2158, 0.0843], ["C", "2i", 0.1142, 0.2372, 0.5346], ["C", "2i", 0.2182, 0.6802, 0.3174], ["C", "2i", 0.2205, 0.7194, 0.5302], ["C", "2i", 0.3264, 0.1636, 0.2748], ["C", "2i", 0.3283, 0.6828, 0.41], ["C", "2i", 0.4179, 0.0998, 0.1468], ["H", "2i", 0.0001, 0.7996, 0.9685], ["H", "2i", 0.1152, 0.8739, 0.7456], ["H", "2i", 0.1347, 0.6443, 0.7855], ["H", "2i", 0.145, 0.3366, 0.0401], ["H", "2i", 0.2655, 0.2062, 0.5178], ["H", "2i", 0.2988, 0.7192, 0.5924], ["H", "2i", 0.4651, 0.0155, 0.8382], ["H", "2i", 0.4804, 0.2044, 0.0817], ["H", "2i", 0.4795, 0.6591, 0.3905], ["O", "2i", 0.2464, 0.5997, 0.1213], ["O", "2i", 0.27, 0.0544, 0.0933], ["O", "2i", 0.4521, 0.1715, 0.3369], ["O", "2i", 0.4657, 0.3773, 0.8289], ["N", "2i", 0.1075, 0.2094, 0.3131], ["N", "2i", 0.3404, 0.6317, 0.1944], ["F", "2i", 0.1193, 0.2677, 0.7406]]}}, "measured": ["Measured at 113 K: a = 6.641 Å, b = 7.379 Å, c = 10.855 Å, α = 73.30°, β = 75.39° and γ = 74.30° (Huang et al., Acta Crystallographica E, 2011; COD 2230403). The relaxed volume is 5.4% smaller. In the measured cell, the relaxed fractional coordinates put every atom but H within 0.06 Å of its measured place, and every H within 0.20 Å. A measured place of H is often rough, above all where it was found with X-rays, which hardly see H and put it too near the atom that it is bonded to."], "notes_on_the_results": {"notes": ["DFT reaches this structure both by itself and after a learned potential has taken the relaxation's first steps. No distortion of lower symmetry was looked for, except any that an order of spins or orbitals brings, so the crystal may be unstable against one.", "Its volume ends 5% smaller than in the measured structure from which it began. The calculation leaves out thermal and zero-point expansion.", "The strongest bonds, judged by their lengths, form separate C₁₀H₉O₄N₂F groups, and the shortest contact between those is H–O at 2.19 Å. Between atoms other than H it is O–N at 2.85 Å.", "No moments survive from a start with parallel spins.", "The band gap is direct, at the zone-boundary point k = (0.5, 0, 0.5). Here k is in the reciprocal axes of the conventional cell."]}, "run_times": {"relaxation_and_ground_state": ["The learned potential PET-MAD, first guess at the structure, which DFT may not use (52 atoms): 60 s on 4 vCPUs (AMD EPYC).", "r²SCAN+rVV10 single point, 2 runs (52 atoms, 18 k-points, spin-polarised): 12 to 14 s each on 16 vCPUs (Intel Xeon).", "r²SCAN+rVV10 relaxation, 4 runs (52 atoms): from 6 s (18 k-points, 3 steps) to 25 s (18 k-points, 15 steps) on 16 vCPUs (AMD EPYC), summing to 72 s.", "r²SCAN+rVV10 single point with band energies, 3 runs (52 atoms, 24 k-points): from 10 s (bands at 24 k-points) to 19 s (bands at 118 k-points) on 16 vCPUs, summing to 40 s.", "Together these used 41 vCPU-minutes."]}}